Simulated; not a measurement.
{"formula": "FeV2O4", "space_group": "Fd-3m", "property": "relaxed structure and ground state", "method": {"name": "rVV10", "program": "VASP 6.6.1", "in_general": "The crystal is relaxed with density functional theory in VASP, a plane-wave PAW code, using rVV10, a nonlocal van der Waals functional, with spin. DFT starts from a learned potential's guess (PET-MAD or PET-OMat) where that lies near the starting structure, and from the starting structure too where the guess goes far. A few collinear magnetic orders are tried wherever a moment survives, and the relaxation keeps the starting symmetry unless such an order lowers it. All this is at 0 K, for perfectly ordered crystals, without zero-point energy, spin–orbit coupling or a Hubbard U. VASP gives the energies, forces and stresses, and our own optimiser moves the atoms and the cell, with the stress corrected for the finite cutoff.", "caveats": ["This functional's exchange is a GGA's, which makes a magnetic insulator's gap far too narrow, or closes it. In our test rev-vdW-DF2 gave NiCl₂ 1.0 eV, where HSE06 gave 4.2.", "The ground state's runs didn't search the filling of the open d or f shell, so a state of lower energy, perhaps with a gap, may have been missed."]}, "notes": ["This functional's exchange is a GGA's, which makes a magnetic insulator's gap far too narrow, or closes it. In our test rev-vdW-DF2 gave NiCl₂ 1.0 eV, where HSE06 gave 4.2."], "structure": {"origin_choice": 2, "cell": {"a": 8.447}, "sites": [["Fe", "8a", 0.125, 0.125, 0.125], ["V", "16d", 0.5, 0.5, 0.5], ["O", "32e", 0.2588, 0.2588, 0.2588]], "relaxed_in": "rVV10", "starting_structure": "a measured one from the Crystallography Open Database", "before_relaxation": {"space_group": "Fd-3m", "origin_choice": 2, "cell": {"a": 8.453}, "sites": [["Fe", "8a", 0.125, 0.125, 0.125], ["V", "16d", 0.5, 0.5, 0.5], ["O", "32e", 0.261, 0.261, 0.261]]}}, "values": {"volume_Å3_per_atom": 10.76, "density_g_per_cm3": 4.89, "formation_energy_eV_per_atom": -2.095, "band_gap_eV": 0.0, "magnetic_order": "ferrimagnetic", "net_spin_moment_μB_per_formula_unit": 0.0, "largest_atomic_spin_moment_μB": 3.08}, "measured": ["Measured at an unlisted temperature: a = 8.453 Å (Reuter et al., Zeitschrift für anorganische und allgemeine Chemie, 1969; COD 9012329). The relaxed volume is 0.2% smaller. In the measured cell, the relaxed fractional coordinates put every atom within 0.04 Å of its measured place."], "notes_on_the_results": {"notes": ["Relaxed FeV₂O₄: space group Fd-3m, 14 atoms in the primitive cell, 10.76 Å³ per atom, 4.89 g/cm³", "Neighbours: Fe has 4 O at 1.96 Å [FeO₄ tetrahedron]. V has 6 O at 2.04 Å [VO₆ octahedron, angles 86 to 94°]. O has 1 Fe at 1.96 Å and 3 V at 2.04 Å. The shortest V–V distance is 2.99 Å, Fe–V 3.50 Å and Fe–Fe 3.66 Å.", "Formation energy: −2.095 eV per atom, from ferromagnetic bcc Fe (space group Im-3m), bcc V (space group Im-3m) and O₂ molecules.", "Magnetism: ferrimagnetic, with no net moment. Spins are parallel out to 2.99 Å, and opposed in all of the Fe–V pairs at 3.50 Å and in none of the Fe–Fe pairs at 3.66 Å. The moments within atomic spheres, whose radii are about 0.4 of each atom's shortest bond and so grow with it, are Fe 3.08, V −1.47, O 0.06 μB.", "This is the lowest state found from 21 collinear starts. On the structure relaxed from parallel spins, rougher runs with fewer k-points give the states these energies in meV per Fe or V atom, by the share of pairs that are opposed: this order (none of V–V at 3.00 Å, all of Fe–V at 3.52 Å and none of Fe–Fe at 3.67 Å), −268; half of V–V at 3.00 Å, 3/4 of Fe–V at 3.52 Å and none of Fe–Fe at 3.67 Å, −247; 2/3 of V–V at 3.00 Å, half of Fe–V at 3.52 Å and all of Fe–Fe at 3.67 Å, −230; parallel, 0. With each relaxed and with the full k-points, the lowest of them no longer lies lower. The list leaves out further states, from −225 up.", "Band gap (rVV10): none, so it is a metal. The density of states at the Fermi level, averaged over about 0.1 eV, is 1.04 per eV per atom. Its spin polarisation is 100%, in favour of the spin of the negative moments. It is a half-metal: the spin of the positive moments has a gap of 1.48 eV, with the Fermi level 1.37 eV above the gap's lower edge."]}, "run_times": {"this_calculation": ["VASP, rVV10 single point, 28 runs (14 atoms): from 34 s (5×5×5 k-mesh, light settings) to 6.1 min (7×7×7 k-mesh, spin-polarised) on 16 vCPUs, summing to 75 min.", "VASP, rVV10 single point, 5 runs (28 atoms, spin-polarised, light settings): from 3.6 min to 6.8 min (both of those: 64 k-points) on 32 vCPUs, summing to 25 min.", "The learned potential PET-OMat, finite-difference Hessian to precondition DFT's relaxation, 4 runs (14 atoms): 8 to 10 s each on 4 vCPUs (Intel Xeon), summing to 35 s.", "VASP, rVV10 relaxation, 4 runs (14 atoms, spin-polarised): from 8.1 min (5×5×5 k-mesh, 4 steps) to 21 min (5×5×5 k-mesh, 6 steps) on 16 vCPUs, summing to 50 min.", "VASP, rVV10 single point with band energies (14 atoms, 7×7×7 k-mesh, bands at 49 k-points, spin-polarised): 8.2 min on 16 vCPUs (Intel Xeon).", "Together these used 49 vCPU-hours."]}}